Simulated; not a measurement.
{"series": "CNC(CH2)NC* → CH2CNC* + CN*, on the clean faces of conductors", "what_changes": "the face", "about": "These values are gathered from the members' own records, and the series may have further members that aren't given here. A pair of members is compared in the methods that have both. The methods disagree on it if two put it in opposite orders, each by more than any stated margin, and it's otherwise too close to tell if one is within that margin. Signs are counted likewise. A percentage is null where the mean size is within the margin. Agreement between methods doesn't show that they're right.", "quantities": [{"quantity": "the reaction's energy, in eV", "methods_and_checks": ["Plane-wave PAW DFT. rev-vdW-DF2 made the structures and vibrations, from starts that learned potentials proposed, and r²SCAN+rVV10, optB88-vdW and RPBE are single points on those structures. optB88-vdW is close kin to rev-vdW-DF2, so their agreement shows little, and RPBE has no dispersion, so it binds large fragments too weakly. A star marks what is adsorbed. Each fragment is alone in its cell on a clean face, where a film that grows is crowded and rough. Energies are electronic, with no zero-point energy unless they say so. Against 9 binding energies of H, O and small molecules on Ru, Rh and Ir, derived from measurements, the mean absolute error was 0.33 eV (29% of the mean size) in rev-vdW-DF2, 0.49 (43%) in r²SCAN+rVV10, 0.33 (29%) in optB88-vdW and 0.29 (25%) in RPBE. In rev-vdW-DF2, all of them were too strong. RPBE's error is mostly that of NH₃ and two alkanes, which it binds too weakly or not at all. In rev-vdW-DF2, 7 differences between them of over 0.2 eV (0.61 on average) were 25% off, and 100% had the right sign. So rev-vdW-DF2 missed our pass mark (0.2 eV and 25%, with differences under 50% off and 85% right in sign). Trends between faces are barely tested. No measured case had a halogen, a precursor or a large ligand, or was on Mo or a compound."], "members": [{"member": "Co(0001)", "rev-vdW-DF2": 0.28, "r²SCAN+rVV10": 0.17, "optB88-vdW": 0.38, "RPBE": 0.86}, {"member": "CoSi(100)", "rev-vdW-DF2": -0.13, "r²SCAN+rVV10": -0.3, "optB88-vdW": -0.1, "RPBE": 0.25}, {"member": "Ni(111)", "rev-vdW-DF2": 0.76, "r²SCAN+rVV10": 0.4, "optB88-vdW": 0.84, "RPBE": 1.3}, {"member": "Rh(111)", "rev-vdW-DF2": 0.53, "r²SCAN+rVV10": 0.21, "optB88-vdW": 0.61, "RPBE": 0.96}, {"member": "Ru(0001)", "rev-vdW-DF2": 0.17, "r²SCAN+rVV10": 0.11, "optB88-vdW": 0.14, "RPBE": 0.07}], "agreement": {"margin": 0.05, "all methods but RPBE": {"on_each_member's_sign": {"agree": 5, "disagree": 0}, "on_each_pair's_order": {"agree": 9, "disagree": 0, "too_close_to_tell": 1}}, "all methods": {"on_each_member's_sign": {"agree": 4, "disagree": 1}, "on_each_pair's_order": {"agree": 8, "disagree": 1, "too_close_to_tell": 1}}, "r²SCAN+rVV10 against rev-vdW-DF2": {"on_each_member's_sign": {"agree": 5, "disagree": 0}, "on_each_pair's_order": {"agree": 9, "disagree": 0, "too_close_to_tell": 1}, "mean_difference": -0.204, "mean_absolute_difference_as_percent_of_the_mean_size": 54.5, "mean_absolute_difference_in_changes_between_members_as_percent_of_their_mean_size": 37.9}, "optB88-vdW against rev-vdW-DF2": {"on_each_member's_sign": {"agree": 5, "disagree": 0}, "on_each_pair's_order": {"agree": 10, "disagree": 0}, "mean_difference": 0.052, "mean_absolute_difference_as_percent_of_the_mean_size": 17.1, "mean_absolute_difference_in_changes_between_members_as_percent_of_their_mean_size": 14.5}, "RPBE against rev-vdW-DF2": {"on_each_member's_sign": {"agree": 4, "disagree": 1}, "on_each_pair's_order": {"agree": 9, "disagree": 1}, "mean_difference": 0.366, "mean_absolute_difference_as_percent_of_the_mean_size": 108.6, "mean_absolute_difference_in_changes_between_members_as_percent_of_their_mean_size": 71.0}}}, {"quantity": "the barrier, as the rise from the reactants to the highest of them, the top and the products, in eV", "methods_and_checks": ["Plane-wave PAW DFT. rev-vdW-DF2 made the structures and vibrations, from starts that learned potentials proposed, and r²SCAN+rVV10, optB88-vdW and RPBE are single points on those structures. optB88-vdW is close kin to rev-vdW-DF2, so their agreement shows little, and RPBE has no dispersion, so it binds large fragments too weakly. A star marks what is adsorbed. Each fragment is alone in its cell on a clean face, where a film that grows is crowded and rough. Energies are electronic, with no zero-point energy unless they say so. Against 15 barriers of small molecules on Ru, Rh, Ir and NiAl, derived from measurements (three are those of functionals that match molecular beams, one of them RPBE), the mean absolute error was 0.41 eV (46% of the mean size) in rev-vdW-DF2, 0.50 (55%) in r²SCAN+rVV10, 0.35 (39%) in optB88-vdW and 0.16 (18%) in RPBE. On average rev-vdW-DF2 put the 7 from the gas 0.56 eV (77%) too low, the 5 splittings on the surface 0.29 eV (31%) too low and the 3 recombinations 0.28 eV (22%) too high. In rev-vdW-DF2, 29 differences between them of over 0.2 eV (0.87 on average) were 58% off, and 86% had the right sign. So rev-vdW-DF2 missed our pass mark (0.2 eV and 25%, with differences under 50% off and 85% right in sign). RPBE met it. Trends between faces are barely tested. No measured case had a halogen, a precursor or a large ligand, or was on Mo or a silicide."], "members": [{"member": "Co(0001)", "rev-vdW-DF2": 1.16, "r²SCAN+rVV10": 1.3, "optB88-vdW": 1.28, "RPBE": 1.76}, {"member": "CoSi(100)", "rev-vdW-DF2": 1.08, "r²SCAN+rVV10": 1.11, "optB88-vdW": 1.15, "RPBE": 1.5}, {"member": "Ni(111)", "rev-vdW-DF2": 1.44, "r²SCAN+rVV10": 1.38, "optB88-vdW": 1.5, "RPBE": 1.95}, {"member": "Rh(111)", "rev-vdW-DF2": 1.26, "r²SCAN+rVV10": 1.08, "optB88-vdW": 1.32, "RPBE": 1.71}, {"member": "Ru(0001)", "rev-vdW-DF2": 1.08, "r²SCAN+rVV10": 1.14, "optB88-vdW": 1.07, "RPBE": 1.06}], "agreement": {"margin": 0.05, "all methods but RPBE": {"on_each_member's_sign": {"agree": 5, "disagree": 0}, "on_each_pair's_order": {"agree": 6, "disagree": 2, "too_close_to_tell": 2}}, "all methods": {"on_each_member's_sign": {"agree": 5, "disagree": 0}, "on_each_pair's_order": {"agree": 6, "disagree": 2, "too_close_to_tell": 2}}, "r²SCAN+rVV10 against rev-vdW-DF2": {"on_each_member's_sign": {"agree": 5, "disagree": 0}, "on_each_pair's_order": {"agree": 6, "disagree": 2, "too_close_to_tell": 2}, "mean_difference": -0.002, "mean_absolute_difference_as_percent_of_the_mean_size": 7.8, "mean_absolute_difference_in_changes_between_members_as_percent_of_their_mean_size": 84.4}, "optB88-vdW against rev-vdW-DF2": {"on_each_member's_sign": {"agree": 5, "disagree": 0}, "on_each_pair's_order": {"agree": 8, "disagree": 0, "too_close_to_tell": 2}, "mean_difference": 0.06, "mean_absolute_difference_as_percent_of_the_mean_size": 5.3, "mean_absolute_difference_in_changes_between_members_as_percent_of_their_mean_size": 30.0}, "RPBE against rev-vdW-DF2": {"on_each_member's_sign": {"agree": 5, "disagree": 0}, "on_each_pair's_order": {"agree": 8, "disagree": 0, "too_close_to_tell": 2}, "mean_difference": 0.392, "mean_absolute_difference_as_percent_of_the_mean_size": 33.2, "mean_absolute_difference_in_changes_between_members_as_percent_of_their_mean_size": 147.8}}}]}